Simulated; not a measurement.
{"formula": "InAlIrO6", "space_group": "P-31c", "property": "orbital make-up of the electronic states", "method": {"name": "r²SCAN, with Löwdin's projections of the states", "program": "our DFT code", "known_error": "In our tests on 61 crystals, our DFT code and VASP agreed within 0.05 eV on a centre and 1 point on a share nine times in ten, but another choice of orbitals often changes a share by 10 to 60% of itself, and typically moves a centre by 0.1 eV, or by 0.3 for an early metal's d and 0.7 for a metal's p."}, "notes": ["Our DFT code projects the states on free atoms' orbitals, made orthogonal by Löwdin's method, and our own script averages over energy, so counts and shares are approximate.", "A shell's centre is the mean energy of the middle 80% of its filled states, over all its element's atoms, and its marks are the means around their 10% and 90% points. Its count includes its share of the bonds, so a formally empty shell has one too.", "What a shell has below the lowest energy that is counted, as in the 2s bands of N, O and F, is left out, so its count can be short.", "Energies are from the valence-band top, and states are counted down to −12 eV, or −17 for In 5s. A shell may have gaps between its marks, so its centre is a mean and needn't be a level. Weight in a distant band can pull a mark far out, and the centre too.", "The shares of the highest filled and the lowest empty state are means over any states that are degenerate with them. Those within 0.3 eV can differ, since a flatter band nearby can outweigh that state.", "The rest of the states lies in shells that aren't named, such as most elements' outer s, or in no orbital, as between the atoms. Most metals' empty p shells aren't projected on, so their neighbours' counts and shares take in part of that weight.", "These states are calculated without spin–orbit coupling, which would split In 5p and Ir 5d.", "The remaining notes are on the crystal's structure and ground state.", "The magnetic orders were compared without spin–orbit coupling, which is strong on Ir, and can change which is lowest.", "r²SCAN can choose the wrong magnetic order, or give one to a crystal that really has none."], "caution": "The crystal's structure or ground state is in some doubt; see the notes after the results.", "structure": {"cell": {"a": 4.991, "c": 9.112}, "sites": [["In", "2b", 0, 0, 0], ["Al", "2c", "1/3", "2/3", 0.25], ["Ir", "2d", "2/3", "1/3", 0.25], ["O", "12i", 0.0054, 0.3606, 0.1373]], "relaxed_in": "r²SCAN", "starting_structure": "a calculated one from the Alexandria database"}, "values": {"filled_shells": {"In 5s": {"electrons_per_atom": 0.5, "centre_eV": -5.82, "lower_mark_eV": -7.7, "upper_mark_eV": -2.9}, "In 5p": {"electrons_per_atom": 0.7, "centre_eV": -4.35, "lower_mark_eV": -6.9, "upper_mark_eV": -1.8}, "Al 3p": {"electrons_per_atom": 0.6, "centre_eV": -4.58, "lower_mark_eV": -6.9, "upper_mark_eV": -1.9}, "Ir 5d": {"electrons_per_atom": 6.1, "centre_eV": -4.85, "lower_mark_eV": -7.2, "upper_mark_eV": -0.5}, "O 2p": {"electrons_per_atom": 4.9, "centre_eV": -3.33, "lower_mark_eV": -6.6, "upper_mark_eV": -1.0}}, "shares_within_0.3_eV_of_the_valence_band_top_percent": {"O 2p": 64, "Ir 5d": 32, "Al 3p": 1, "In 5p": 1, "the rest": 2}, "shares_within_0.3_eV_of_the_conduction_band_bottom_percent": {"Ir 5d": 50, "O 2p": 43, "In 5p": 1, "In 5s": 1, "Al 3p": 1, "the rest": 3}, "shares_of_the_highest_filled_state_percent": {"O 2p": 66, "Ir 5d": 31, "In 5s": 1, "the rest": 2}, "shares_of_the_lowest_empty_state_percent": {"Ir 5d": 51, "O 2p": 41, "In 5s": 3, "In 5p": 2, "Al 3p": 1, "the rest": 4}}, "ground_state": {"method": "r²SCAN", "program": "our DFT code", "energy_above_hull_meV_per_atom": 42, "magnetic_order": "antiferromagnetic", "kind_of_order_is_decided_in_this_method": false}, "notes_on_the_results": {"notes": ["The remaining notes are on the crystal's structure and ground state.", "The magnetic order is undecided, since the states that were compared may fill their orbitals differently.", "Without a U, the gap in r²SCAN of a compound with moments on an open d shell can be several times too narrow."]}, "run_times": {"this_property": ["Our DFT code, r²SCAN single point with density of states (36 atoms, 96 k-points, 462-point k-mesh for the density of states, spin-polarised): 95 s on 16 vCPUs (AMD EPYC)."]}}